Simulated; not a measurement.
{"formula": "La4AuGa", "space_group": "P2_1/m", "property": "Bader charges", "method": {"name": "r²SCAN, with Bader's analysis of the density", "program": "our DFT code", "known_error": "In our tests on over 100 crystals, our DFT code's and VASP's mean charges of an element differed by 0.01 e in the median, and by about 0.3 e at most, in perchlorates, where our DFT code's match a calculation with all the electrons."}, "notes": ["Sites are numbered by element in the order of the structure's list, and are given only where an element's atoms differ by 0.05 e or more.", "A Bader charge is not an oxidation state: in a salt it's usually smaller, and in an alloy it also counts how the atoms share the space.", "Our own script averages the atoms' charges, and gives any maximum of the density on a bond between two like atoms of a non-metal or metalloid to those atoms.", "Electrons between the atoms, as in an electride, count as an atom's unless the density has a maximum there.", "The values leave out spin–orbit coupling."], "caution": "The crystal's structure or ground state is in some doubt; see the notes after the results.", "structure": {"cell": {"a": 6.06, "b": 6.76, "c": 9.173, "beta": 103.9}, "sites": [["La", "2e", 0.1986, 0.25, 0.0524], ["La", "2e", 0.6919, 0.25, 0.66], ["La", "4f", 0.2242, 0.5148, 0.6905], ["Au", "2e", 0.662, 0.25, 0.9817], ["Ga", "2e", 0.2635, 0.25, 0.3976]], "relaxed_in": "r²SCAN", "starting_structure": "a calculated one from the Alexandria database"}, "values": {"mean_charges_e": {"La": 0.85, "Au": -1.73, "Ga": -1.68}, "charges_of_unlike_sites_e": {"La1": 1.23, "La2": 0.76, "La3": 0.71}, "mean_basin_volumes_Å3": {"La": 28.4, "Au": 35.6, "Ga": 33.2}}, "ground_state": {"method": "r²SCAN", "program": "our DFT code", "energy_above_hull_meV_per_atom": 85, "magnetic_order": "ferromagnetic", "kind_of_order_is_decided_in_this_method": false}, "notes_on_the_results": {"notes": ["The remaining notes are on the crystal's structure and ground state.", "Started from a learned potential's guess instead, DFT relaxes the crystal into another form, with space group P2_1/m and 29.77 Å³ per atom, which is 32 meV per atom lower, and which the energy above the hull doesn't count.", "DFT often gives a metal weak moments that the real one lacks, so this one's may not be real."]}, "run_times": {"this_property": ["Our DFT code, r²SCAN single point with Bader charges (12 atoms, 240 k-points, spin-polarised): 2.1 min on 16 vCPUs (AMD EPYC)."]}}